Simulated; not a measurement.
{"reaction": "CrO3 → CrO2 + O", "what": "Loss of O from chromium trioxide as an atom, in the gas", "about": "Each species is calculated as one uncharged molecule in vacuum, in its lowest form found, whatever its form in a real solid, liquid or vapour. Molecules are chosen to fill series, and some have never been made.", "series": ["Loss of O from MO3 as an atom, in the gas", "Loss of O from CrOₙ as an atom, in the gas"], "method": {"program": "The DFT code, in Gaussian basis sets, with all electrons and scalar relativity (X2C).", "structures": "Shapes, conformers and spins were searched with the learned potential OrbMol-v2. The lowest few of each spin were then relaxed in PBE0-D3(BJ), which also gave the harmonic vibrations. That used x2c-TZVPPall on C and H, and the energies' basis on other atoms.", "energies": "Single points on those structures, each with a search for lower electronic states, in x2c-TZVPPall (quadruple zeta from K on) with added diffuse functions, and with no counterpoise correction. Open shells are unrestricted, and so is a singlet where that lowers it. Each species has the spin that is lowest in ωB97M-V, which is the main method. ωB97M(2) is a double hybrid. Its second-order term can fail badly for a partly filled d shell, above all in the first row.", "CCSD(T)": "On restricted Hartree–Fock orbitals, in x2c-TZVPPall, plus MP2's change on going to x2c-QZVPPall with added diffuse functions. Hf to Hg instead have cc-pwCVTZ-PP and cc-pwCVQZ-PP, with core potentials. The valence is correlated, with any shells just under it, and the rest is frozen. It isn't extrapolated to a complete basis.", "thermal_terms": "An ideal gas at 1 bar, of rigid rotors with PBE0-D3(BJ)'s unscaled harmonic vibrations. The entropy of modes under about 100 cm⁻¹ is damped by Grimme's formula. Only one conformer counts, so entropies and free energies of floppy molecules are rough. All the methods share these terms, and the spin–orbit shift.", "charges_and_bond_orders": "Intrinsic charges and spin populations come from the DFT code's own form of intrinsic atomic orbitals, and bond orders are Wiberg–Mayer indices in similar orbitals.", "spin_orbit_coupling": "Only degenerate radicals' first-order lowering is counted, from their PBE0 orbitals, or for a free atom from the DFT code's built-in PBE atom."}, "check_against_measurements": "This reaction counts as unchecked, as the check had too few cases like it. On 30 measured transition metals' bond enthalpies (nearly all to F, Cl or methyl, and none of them to Zr or Hf), ωB97M-V is off by a mean of 18 kJ/mol (4.8%), and passes the marks that were set beforehand.", "check_of_the_search": "Of 139 random reactions that were searched again, with 2.5 times the effort and other random starts, 0 of 263 species and 2 of 32 saddles came out over 4 kJ/mol lower. The largest fall in a barrier was 41 kJ/mol (13%). The reaction enthalpies moved by a mean of 0.1 kJ/mol (0.04%). That leaves out 1 whose repeat hadn't ended.", "doubts": ["Some of these results are doubtful; see the notes after them."], "products_less_reactants": {"enthalpy_at_298_K_kJ_per_mol": {"ωB97M-V": 378.6, "PBE0-D3(BJ)": 385.2, "r²SCAN-D4": 486.7, "ωB97M(2)": 533.8, "CCSD(T)": 439.2}, "agreement": "The 5 values agree on its sign. They span 155 kJ/mol, or 41% of ωB97M-V's.", "its_parts_kJ_per_mol": {"ωB97M-V electronic energy": 386.3, "spin–orbit shift": -0.9, "PBE0-D3(BJ) zero-point energy": -11.8, "heating to 298 K": 5.0}, "PBE0-D3(BJ)_entropy_at_298_K_J_per_mol_K": 154, "ωB97M-V_Gibbs_energy_at_1_bar_kJ_per_mol": {"298 K": 333, "500 K": 301, "700 K": 270}, "D3(BJ)_dispersion's_part_of_PBE0's_value_kJ_per_mol": 2.5}, "the_broken_bond_in_PBE0-D3(BJ)": {"ligand": "O", "distances_Å": {"Cr–O": 1.563}, "bond_order": 1.75, "relaxed_force_constant_N_per_m": 832, "ligand's_intrinsic_charge_e": -0.51, "ligand's_Bader_charge_e": -0.71, "electronic_energy_to_part_the_unrelaxed_fragments_kJ_per_mol": 406, "their_relaxation_afterwards_kJ_per_mol": {"the rest": -13, "the ligand": 0}}, "ceilings_on_the_rate": {"method": "A rough ceiling, as no path was searched: the equilibrium constant, times the rate at which the two products would rejoin if every collision of hard spheres 5 Å across did so, and at most kT/h. A barrier to rejoining, a change of spin or the need to line up makes the real rate lower, perhaps by powers of ten. It's the forward rate alone, in the high-pressure limit, so a small molecule at a reactor's pressure can be far slower, and a surface far faster. The rates aren't checked against measurements, and an error of 10 kJ/mol changes one 8-fold at 300 °C. The methods share their entropies, whose error can be tenfold too, and isn't in the spread.", "200 °C": {"log10_of_the_rate_per_s": {"ωB97M-V": -23.7, "PBE0-D3(BJ)": -24.5, "r²SCAN-D4": -35.7, "ωB97M(2)": -40.8, "CCSD(T)": -30.4}, "spread_across_methods_in_powers_of_ten": 17.1, "in_ωB97M-V": {"set_by": "the products' parting", "ΔH_kJ_per_mol": 380, "log10_of_the_prefactor_of_exp(−ΔH/RT)_per_s": 18.2}}, "300 °C": {"log10_of_the_rate_per_s": {"ωB97M-V": -16.4, "PBE0-D3(BJ)": -17.1, "r²SCAN-D4": -26.3, "ωB97M(2)": -30.6, "CCSD(T)": -22.0}, "spread_across_methods_in_powers_of_ten": 14.1, "in_ωB97M-V": {"set_by": "the products' parting", "ΔH_kJ_per_mol": 380, "log10_of_the_prefactor_of_exp(−ΔH/RT)_per_s": 18.2}}, "400 °C": {"log10_of_the_rate_per_s": {"ωB97M-V": -11.3, "PBE0-D3(BJ)": -11.9, "r²SCAN-D4": -19.7, "ωB97M(2)": -23.4, "CCSD(T)": -16.0}, "spread_across_methods_in_powers_of_ten": 12.0, "in_ωB97M-V": {"set_by": "the products' parting", "ΔH_kJ_per_mol": 380, "log10_of_the_prefactor_of_exp(−ΔH/RT)_per_s": 18.1}}}, "species": [{"species": "CrO3", "name": "chromium trioxide", "formula": "CrO3", "spin": "singlet", "starts_relaxed": {"by the learned potential": 16, "by DFT, until clearly higher": 3}, "in_PBE0-D3(BJ)": {"bonds_to_the_centre": [{"ligand": "O", "count": 3, "distances_Å": {"Cr–O": 1.563}, "bond_order": 1.75, "relaxed_force_constant_N_per_m": 832, "ligand's_intrinsic_charge_e": -0.51}], "angles_degrees": {"O–Cr–O": [115]}, "centre's_charge_e": {"intrinsic": 1.51, "Bader": 2.12}, "dipole_moment_D": 2.95, "highest_filled_level_eV": -9.34, "orbital_gap_eV": 4.07, "zero_point_energy_kJ_per_mol": 25.5, "entropy_at_298_K_J_per_mol_K": 276, "strongest_harmonic_infrared_bands_[cm⁻¹,km/mol]": [[227, 71], [1045, 6], [1110, 508]], "atoms_Å": "Cr 0.000 0.000 0.000; O 1.067 -0.828 -0.787; O 0.209 1.548 -0.050; O -0.353 -0.565 1.414"}}, {"species": "CrO2", "name": "chromium dioxide", "formula": "CrO2", "spin": "triplet", "⟨S²⟩_in_ωB97M-V": 2.046, "spins_tried": ["singlet", "triplet"], "electronic_energies_of_other_low_spins_over_this_one_kJ_per_mol": {"broken-symmetry singlet (a mixture of spins, with ⟨S²⟩ = 1.00 in ωB97M-V)": {"ωB97M-V": 39.7, "PBE0-D3(BJ)": 36.2, "r²SCAN-D4": 20.9, "ωB97M(2)": 33.1}}, "starts_relaxed": {"by the learned potential": 14, "by DFT, until clearly higher": 6}, "in_PBE0-D3(BJ)": {"bonds_to_the_centre": [{"ligand": "O", "count": 2, "distances_Å": {"Cr–O": 1.585}, "bond_order": 1.72, "relaxed_force_constant_N_per_m": 752, "ligand's_intrinsic_charge_e": -0.69}], "angles_degrees": {"O–Cr–O": [131]}, "centre's_charge_e": {"intrinsic": 1.38, "Bader": 1.75}, "centre's_intrinsic_spin_population": 2.28, "dipole_moment_D": 4.37, "highest_filled_level_eV": -7.79, "orbital_gap_eV": 3.55, "zero_point_energy_kJ_per_mol": 13.8, "entropy_at_298_K_J_per_mol_K": 269, "strongest_harmonic_infrared_bands_[cm⁻¹,km/mol]": [[228, 36], [1019, 21], [1054, 512]], "atoms_Å": "Cr 0.000 0.000 0.000; O 1.512 0.402 -0.253; O -1.293 0.216 -0.890"}}, {"species": "O", "name": "oxygen atom", "formula": "O", "smiles": "[O]", "spin": "triplet", "⟨S²⟩_in_ωB97M-V": 2.004}], "notes_on_the_results": {"doubts": ["ωB97M-V's reaction energy is 61 kJ/mol below CCSD(T)'s 447 (both electronic), so the main value is unsure.", "The reaction energy by ωB97M(2) lies 47 kJ/mol outside the range of ωB97M-V, PBE0-D3(BJ) and r²SCAN-D4. Either side may be wrong, as where one determinant describes a species badly.", "CCSD(T) is unsure for CrO3, whose T1 diagnostic is 0.044.", "CCSD(T) is unsure for CrO2, whose T1 diagnostic is 0.052."]}, "run_times": ["search over shapes, conformers and spins, with the learned potential OrbMol-v2, 2 runs (3 to 4 atoms): 12 to 18 s each on 4 vCPUs (AMD EPYC).", "PBE0-D3(BJ) relaxations and vibrations, in the DFT code, 3 runs (1 to 4 atoms): 5 to 360 s each on 4 vCPUs (AMD EPYC, Intel Xeon).", "single points in four functionals, with PBE0's charges and bond orders, in the DFT code, 4 runs (1 to 4 atoms): 4 to 113 s each on 4 vCPUs (AMD EPYC).", "CCSD(T) in a triple-zeta basis, and MP2 in a quadruple-zeta one, in the DFT code (4 atoms): 38 s on 8 vCPUs (AMD EPYC).", "CCSD(T) in a triple-zeta basis, and MP2 in a quadruple-zeta one, in the DFT code, 2 runs (1 to 3 atoms): 4 to 83 s each on 4 vCPUs (AMD EPYC).", "PBE0-D3(BJ) single points of the two unrelaxed fragments, in the DFT code (3 atoms): 7 s on 4 vCPUs (AMD EPYC)."]}